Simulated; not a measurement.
{"formula": "MgCo3O6", "space_group": "C2", "property": "band gap and magnetic moments under pressure", "method": {"name": "r²SCAN+U (U = 2.3 eV on Co), from cells of slightly less and more volume with the shape and atoms relaxed, at 0 K", "program": "dft", "known_error": "In our tests of r²SCAN on nine mostly stiff crystals without moments, the gap's dE/d ln V was on average 1.0 eV from the measured one and its dE/dP 7 meV per GPa, though a soft crystal's error per GPa can be many times that, and those tests say nothing of a magnet's slopes."}, "notes": ["The remaining notes are on the crystal's structure and ground state.", "The crystal's structure is within 0.1 Å of space group C2/m.", "In our tests on oxides, the gap in r²SCAN with a U missed measured ones by 0.5 eV on average, and was about as often too wide as too narrow.", "r²SCAN+U can choose the wrong magnetic order, or give one to a crystal that really has none.", "With a U, an order of the d orbitals can distort a crystal far more than it really does."], "values": {"gap_slope_with_pressure_meV_per_GPa": -20.2, "gap_slope_with_log_volume_eV": 2.53, "least_direct_gap_slope_with_log_volume_eV": 2.5, "log_moment_slope_with_log_volume": 2.67, "hydrostatic_bulk_modulus_GPa": 125}, "structure": {"cell": {"a": 4.841, "b": 8.362, "c": 5.109, "beta": 108.83}, "sites": [["Mg", "2a", 0, 0, 0], ["Co", "2b", 0, 0.1721, 0.5], ["Co", "2b", 0, 0.5031, 0.5], ["Co", "2b", 0, 0.8347, 0.5], ["O", "4c", 0.225, 0.0052, 0.7052], ["O", "4c", 0.2397, 0.3395, 0.7062], ["O", "4c", 0.2459, 0.6656, 0.7066]], "relaxed_in": "r²SCAN+U (U = 2.3 eV on Co)", "starting_structure": "a calculated one, made by putting other elements into a structure from the Materials Project or the Crystallography Open Database and relaxing it with the learned potential PET-OMat"}, "ground_state": {"method": "r²SCAN+U", "program": "dft", "energy_above_hull_meV_per_atom": 69, "band_gap_eV": 1.6, "magnetic_order": "antiferromagnetic"}, "notes_on_the_results": {"notes": ["With 2% less and more volume (steps of 0.02 in ln V), and the shape and atoms relaxed, in the same magnetic order, the pressure changes by +2.63 and −2.38 GPa, which is a bulk modulus of 125 GPa. Each 1% of volume changes a by 0.22%, b by 0.19% and c by 0.57%, and the angles too.", "The r²SCAN+U gap changes by −50 meV when squeezed and by +51 meV when stretched, so dE/d ln V is 2.53 eV and dE/dP is −20.2 meV per GPa.", "The least direct gap changes by −50 meV when squeezed and by +50 meV when stretched, so its dE/d ln V is 2.50 eV and its dE/dP is −20.0 meV per GPa.", "The integral of the spin density's size, which is 0.19 μB per atom, changes by −5.17% when squeezed and by +5.51% when stretched, so d ln m/d ln V is 2.67.", "The remaining notes are on the crystal's structure and ground state.", "The crystal's relaxation began in space group C2/m with 10 atoms in the primitive cell, and didn't keep that symmetry."]}, "run_times": {"this_property": ["r²SCAN+U relaxation in a fixed cell, 7 runs (20 atoms, 224 k-points, spin-polarised): from 50 s (1 step) to 2.5 min (5 steps) on 16 vCPUs (Intel Xeon), summing to 12 min.", "r²SCAN+U single point with band energies, 3 runs (20 atoms, 224 k-points, bands at 59 k-points, spin-polarised): 37 to 50 s each on 16 vCPUs (Intel Xeon), summing to 2.3 min.", "Together these used 3.8 vCPU-hours."]}}